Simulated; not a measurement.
{"formula": "Bi2(CO3)3", "space_group": "I2_13", "property": "spin–orbit splittings at the band edges", "method": {"name": "r²SCAN with spin–orbit coupling", "program": "dft", "known_error": "In our tests on 11 semiconductors with no atom heavier than tellurium, r²SCAN's split-off energies were typically 5% under the measured ones (in Carrier and Wei, arXiv:cond-mat/0403409), while its gaps are usually too narrow, and its spin splittings have had only one test against measurement (Sakano et al., arXiv:1205.3005)."}, "notes": ["The bands, and so the gap, were made self-consistent with spin–orbit coupling, with no atom moved.", "Coordinates of k are in the reciprocal axes of the conventional cell.", "The remaining notes are on the crystal's structure and ground state.", "With spin–orbit coupling a gap in r²SCAN is usually too narrow, so it needn't be nearer the real one than the gap without."], "values": {"r²SCAN_gap_without_the_coupling_eV": 4.38, "r²SCAN_gap_with_the_coupling_eV": 3.5, "valence_top_at": "H", "conduction_bottom_at": "near k = (0.42, 0, 0)", "valence_spin_splitting_meV": 0, "valence_spin_splitting_coefficient_α_eV_Å": 0.05, "conduction_spin_splitting_meV": 160}, "structure": {"cell": {"a": 9.42}, "sites": [["Bi", "8a", 0.0311, 0.0311, 0.0311], ["C", "12b", 0.3332, 0, 0.25], ["O", "12b", 0.4684, 0, 0.25], ["O", "24c", 0.0006, 0.1307, 0.2668]], "relaxed_in": "r²SCAN", "starting_structure": "a guess, made by putting other elements into another crystal's structure, and relaxing or resizing it with learned potentials"}, "ground_state": {"method": "r²SCAN", "program": "dft", "energy_above_hull_meV_per_atom": 0, "magnetic_order": "none"}, "notes_on_the_results": {"notes": ["Without the coupling, neither edge is a threefold level that lies clear of the other bands, so no split-off energy is given.", "Spins at the valence edge: the band's two branches lie within 1 meV of each other. Near H they part by 2αk, with a linear coefficient α of 0.05 eV Å in every direction. The spins point towards the point or away from it, in a radial pattern. Their component along any one axis makes up at most 33% of their squared length, with each direction of k weighted by its splitting squared. Rashba's pattern makes up 0% of the spins' squared length, with the same weights.", "Spins at the conduction edge: the band's two branches lie 161 meV apart. The edge is a valley away from the k-points at which time reversal makes them meet, so it has no linear coefficient. Of such points the band comes nearest to the edge at H, 62 meV higher, near which its branches part by 2αk, with α of 0.06 eV Å in every direction.", "The remaining notes are on the crystal's structure and ground state.", "Without spin–orbit coupling, a wide gap in r²SCAN of an oxide of Bi is typically within about 10% of the measured edge of absorption."]}, "run_times": {"this_property": ["r²SCAN+SOC single point with band energies (28 atoms, 3×3×3 k-mesh, with a search for the band edges over many further k-points): 90 s on 16 vCPUs (AMD EPYC)."]}}